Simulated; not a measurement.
{"formula": "Rb2K3PuO6", "space_group": "C2/m", "property": "magnetic ground state among collinear orders", "method": {"name": "r²SCAN+U (U = 1 eV on Pu)", "program": "dft", "known_error": "Our tests don't give its error for the magnetic order of a compound of Np or Pu, and it can choose the wrong order, or give one to a crystal that really has none."}, "notes": ["The moments are spins alone, and a site's is that within a sphere whose radius is about 0.4 of its atom's shortest bond.", "A label such as O1 counts that element's sites, in the structure's order.", "The values with spin–orbit coupling rest on a further run, with no atom moved and the spins started along c. All the others leave it out. A small change in an actinide's spin doesn't show that the coupling matters little.", "The moments on plutonium are the spins alone, without the orbital moment, which opposes the spin and is usually as large or larger. The real moments on plutonium, and their order, may be quite different, or they may vanish.", "With spin–orbit coupling a gap in r²SCAN+U is usually too narrow, so it needn't be nearer the real one than the gap without."], "caution": "Some of these results are doubtful; see the notes after them.", "values": {"magnetic_order": "ferromagnetic", "kind_of_order_is_decided_in_this_method": false, "net_moment_μB_per_formula_unit": 1.0, "magnetisation_T": 0.051, "site_moments_μB": {"Pu": 1.3, "O1": -0.08, "O2": -0.09}, "with_spin_orbit": {"sizes_of_spin_moments_μB": {"Pu": 1.18}, "net_spin_moment_μB_per_formula_unit": 0.97}, "without_it_on_the_same_k_points": {"sizes_of_spin_moments_μB": {"Pu": 1.3}, "net_spin_moment_μB_per_formula_unit": 1.0}, "list_of_orders": [{"order": "spins opposed in none of the Pu–Pu pairs at 6.34 Å and all at 6.69 Å", "energy_meV_per_magnetic_atom": -0.1}, {"order": "spins opposed in none of the Pu–Pu pairs at 6.34 Å and half at 6.69 Å", "energy_meV_per_magnetic_atom": -0.1}, {"order": "spins opposed in all of the Pu–Pu pairs at 6.34 Å and none at 6.69 Å", "energy_meV_per_magnetic_atom": 0.0}, {"order": "spins opposed in all of the Pu–Pu pairs at 6.34 Å and half at 6.69 Å", "energy_meV_per_magnetic_atom": 0.0}, {"order": "parallel spins", "energy_meV_per_magnetic_atom": 0}]}, "structure": {"cell": {"a": 6.743, "b": 11.562, "c": 6.342, "beta": 111.77}, "sites": [["Rb", "4g", 0, 0.1668, 0], ["K", "2c", 0, 0, 0.5], ["K", "4h", 0, 0.3376, 0.5], ["Pu", "2b", 0, 0.5, 0], ["O", "4i", 0.322, 0, 0.1924], ["O", "8j", 0.1902, 0.3764, 0.2049]], "relaxed_in": "r²SCAN+U (U = 1 eV on Pu)", "starting_structure": "a calculated one from the Alexandria database"}, "ground_state": {"method": "r²SCAN+U", "program": "dft", "energy_above_hull_meV_per_atom": 11}, "notes_on_the_results": {"notes": ["By their coarse meshes of k-points, the list's energies can be several meV off.", "The lowest orders that were compared lie within 1 meV per magnetic atom of each other, so in this method the crystal would order only below about 10 K, if at all, unless other pairs of spins couple more strongly.", "The magnetic order is undecided, since the lowest states are too close to rank with confidence. One of them has opposed spins and no net moment, and the values are for another.", "This is the lowest state found from seven collinear starts. The list's distances and energies, per Pu, are from rougher runs with fewer k-points, on the structure relaxed from parallel spins. With the full k-points, and relaxed only where that promised a gain, the best other state lies within 0.1 meV per Pu of it. In the rougher runs, an opposed order at 0.0 meV per Pu has a gap in r²SCAN+U that is 0.05 eV wider than parallel spins'. The list leaves out further states, from 0.0 up.", "The electrons with a U may settle in several states, and this is the lowest that a search found in this cell."]}}